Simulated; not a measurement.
{"formula": "In4SiS4", "space_group": "Cc", "property": "refractive index and optical absorption", "method": {"name": "r²SCAN+rVV10 by independent particles, moved to HSE06's gap, without excitons, local fields, phonons or spin–orbit coupling", "program": "dft", "known_error": "In our tests on 54 crystals with direct gaps over 1.2 eV, it missed the refractive index measured below the gap by 3% on average, while Abbe numbers were about a quarter too high, and absorption near the edge was often only half the measured."}, "notes": ["The onsets share the error of HSE06's gap. In our tests on 150 semiconductors to which it gave 1 to 4 eV, HSE06 missed the measured gap by 0.3 eV on average, and was up to about 1 eV too narrow in ionic ones.", "Coordinates of k are in the reciprocal axes of the conventional cell."], "caution": "The crystal's structure or ground state is in some doubt; see the notes after the results.", "structure": {"cell": {"a": 13.619, "b": 10.829, "c": 6.843, "beta": 115.15}, "sites": [["In", "4a", 0, 0.1101, 0], ["In", "4a", 0.1755, 0.3877, 0.2787], ["In", "4a", 0.0449, 0.3902, 0.5886], ["In", "4a", 0.2329, 0.1072, 0.4587], ["Si", "4a", 0.3114, 0.2576, 0.9741], ["S", "4a", 0.1522, 0.19, 0.7898], ["S", "4a", 0.3097, 0.4426, 0.0816], ["S", "4a", 0.4018, 0.2462, 0.7841], ["S", "4a", 0.3974, 0.1483, 0.2538]], "relaxed_in": "r²SCAN+rVV10", "starting_structure": "a guess, made by putting other elements into another crystal's structure, and relaxing or resizing it with learned potentials"}, "values": {"refractive_index_at_long_wavelengths": 3.34, "electronic_permittivity": 11.2, "refractive_index_at_589_nm": 3.58, "refractive_index_at_589_nm_by_polarisation": {"along b": 3.13, "at 8° from c": 3.74, "nearly perpendicular to the bc plane": 3.88}, "birefringence_at_long_wavelengths": 0.485, "birefringence_at_589_nm": 0.748, "abbe_number": null, "onset_of_direct_absorption_at_1_per_μm_eV": 1.3, "onset_above_band_gap_eV": 0.1, "onset_of_direct_absorption_at_10_per_μm_eV": 1.43, "direct_absorption_at_589_nm_per_μm": 25, "efficiency_of_an_ideal_solar_cell_0.5_μm_thick_by_direct_absorption_percent": 29.8}, "ground_state": {"method": "r²SCAN+rVV10", "program": "dft", "energy_above_hull_meV_per_atom": 93, "magnetic_order": "none"}, "notes_on_the_results": {"notes": ["Every transition is moved up by 0.22 eV, which makes the least direct gap 1.30 eV, as in HSE06. The band gap in HSE06 is 1.20 eV, and without phonons nothing is absorbed between the two.", "The transition across r²SCAN+rVV10's least direct gap, at the zone-boundary point k = (0.5, 0.5, 0), is allowed: its Kane energy 2|p|²/m is 1.60 eV, as a mean over polarisations.", "Some polarisation reaches 1 per μm at 1.30 eV, and at 1.65 eV all of them do, a spread of 0.35 eV. The first polarisation lies along b and the last at 16° from a, 90° apart.", "Up to 8 eV, the mean ε₂, smoothed, has a peak of 11 at 3.2 eV.", "Light of 589 nm lies above the direct gap, so the index there is the real part of a complex one, which we haven't tested and which can change fast with the wavelength. The mean index doesn't rise from 656 nm to 486, where it is 3.88 and 3.60, so it has no Abbe number.", "Sunlight (AM1.5G) offers 39.8 mA/cm² above the band gap of 1.20 eV, of which a film 500 nm thick on a mirror, with no reflection at its front, absorbs 35.8 by direct transitions. With only the radiative loss of a perfect absorber with that gap, a film's efficiency would be 29.8%.", "The remaining notes are on the crystal's structure and ground state.", "The crystal's relaxation moved far from the starting structure.", "At its size, the gap in r²SCAN+rVV10 is typically 20 to 40% too narrow, by our tests, and can be under half the real one."]}, "run_times": {"this_property": ["HSE06 single point with band energies (18 atoms, 36 k-points, bands at 6 k-points): 64 s on 32 vCPUs (AMD EPYC).", "r²SCAN+rVV10 single point with independent-particle optics, 2 runs (18 atoms, 36 k-points): 83 s (1 k-point for the optics, 28 empty bands) and 24 min (83 empty bands) on 4 vCPUs (AMD EPYC).", "Together these used 2.3 vCPU-hours."]}}